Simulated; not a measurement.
{"formula": "BaPd4Sn4", "space_group": "I4/m", "property": "relaxed structure and formation energy", "method": {"name": "r²SCAN", "program": "dft", "known_error": "On alloys and other crystals with few anions or none in our tests, it missed measured formation enthalpies by 0.05 eV per atom and volumes by 1.5% on average. Its competing phases and elements may have used any of our builds. Put on one zero, their energies agreed within 0.13 meV per atom in nine of ten, but about one magnetic run in fifty ended in another state."}, "notes": ["A learned potential took the relaxation's first steps, and DFT finished it. No distortion of lower symmetry was looked for, except any that an order of spins or orbitals brings, so the crystal may be unstable against one.", "The values with spin–orbit coupling rest on a further run, with no atom moved. All the others leave it out.", "The hull is built from a list of measured and predicted phases of these elements, in the same method. Most of those were relaxed by a learned potential and then loosely by DFT, which in a few left the potential's cell as it was.", "In our tests the cohesive energies of 22 transition metals missed by 0.4 eV per atom on average, and a compound carries its elements' errors in proportion.", "The states at the Fermi level are averaged over about 0.1 eV.", "The formation energy is relative to bcc Ba, fcc Pd (ferromagnetic in r²SCAN, unlike the real metal; the moments lower that metal by about 10 meV per Pd atom) and grey Sn.", "Our list of phases has no other structure of this formula, so none was compared.", "r²SCAN puts grey tin, the reference for Sn, about 0.1 eV per atom too far below white tin, the metal (against the real difference in Mehl et al., arXiv:2010.07168). So a metal's formation energy can be about 0.1 eV too high for each Sn atom, as our fit to measured intermetallics also finds, with a wide scatter. That changes its energy above the hull only where elemental Sn is a competing phase."], "values": {"formation_energy_eV_per_atom": -0.592, "energy_above_hull_meV_per_atom": 49, "cohesive_energy_eV_per_atom": 4.09, "band_gap_eV": 0.0, "states_at_fermi_level_per_eV_per_atom": 0.23, "unenhanced_sommerfeld_coefficient_mJ_per_K2_per_mol_of_atoms": 0.55, "density_g_per_cm3": 7.94, "volume_Å3_per_atom": 24.1, "magnetic_order": "none", "formation_energy_with_spin_orbit_eV_per_atom": -0.587, "band_gap_with_spin_orbit_eV": 0.0, "states_at_fermi_level_with_spin_orbit_per_eV_per_atom": 0.23, "dimensions_of_bonding": 3, "is_polar": false, "nearest_neighbours_Å": {"Pd–Sn": 2.64, "Ba–Pd": 3.43}, "neighbours": {"Ba": "12 Pd (4 at 3.43 and 8 at 4.22 Å) and 4 Sn at 3.74 Å [8 more Sn at 4.41 Å]", "Pd": "5 Sn at 2.64 to 2.87 Å, 2 Pd at 3.19 Å and 3 Ba (1 at 3.43 and 2 at 4.22 Å) [4 more Pd at 4.14 Å]", "Sn": "5 Pd at 2.64 to 2.87 Å, 5 Sn (1 at 3.14 and 4 at 3.39 Å) and 1 Ba at 3.74 Å [2 more Ba at 4.41 Å]"}, "lowest_mixture_of_other_formulas": [{"formula": "BaPd2Sn2", "space_group": "P2_1/m", "share_of_atoms": 0.556, "formation_energy_eV_per_atom": -0.752, "structure_is_from": "OQMD"}, {"formula": "PdSn", "space_group": "Pnma", "share_of_atoms": 0.444, "formation_energy_eV_per_atom": -0.503, "structure_is_from": "the Materials Project"}], "energy_above_that_mixture_meV_per_atom": 49}, "structure": {"cell": {"a": 9.207, "c": 5.118}, "sites": [["Ba", "2a", 0, 0, 0], ["Pd", "8h", 0.1794, 0.3259, 0], ["Sn", "8h", 0.1266, 0.6142, 0]], "relaxed_in": "r²SCAN", "before_relaxation": {"source": "a calculated one from the Alexandria database", "space_group": "I4/m", "cell": {"a": 9.282, "c": 5.163}, "sites": [["Ba", "2a", 0, 0, 0], ["Pd", "8h", 0.1809, 0.3271, 0], ["Sn", "8h", 0.1261, 0.6147, 0]]}}, "notes_on_the_results": {"notes": ["No lower state came from starting with parallel spins.", "It has no gap, as the valence and conduction bands overlap, by at least 0.63 eV.", "With spin–orbit coupling it has no gap, as the valence and conduction bands overlap by at least 0.63 eV. Without it there is none, as they overlap by at least 0.63 eV. The two overlaps come from different k-points, so a change in them needn't all be the coupling's."]}, "run_times": {"relaxation_and_ground_state": ["The learned potential PET-MAD, first guess at the structure, which DFT may not use (9 atoms): 10 s on 4 vCPUs (AMD EPYC).", "r²SCAN single point, 5 runs (9 atoms): from 11 s (45 k-points, spin-polarised) to 29 s (500 k-points) on 4 vCPUs (Intel Xeon), summing to 85 s.", "r²SCAN relaxation (9 atoms, 160 k-points, 4 steps): 6 s on 16 vCPUs (Intel Xeon).", "r²SCAN single point with band energies, 2 runs (9 atoms, 256 k-points): 17 s (bands at 166 k-points) and 28 s (bands at 551 k-points) on 16 vCPUs (Intel Xeon).", "r²SCAN single point with band energies, 2 runs (9 atoms, 256 k-points): 21 s (bands at 15 k-points) and 23 s (bands at 24 k-points) on 4 vCPUs (Intel Xeon).", "r²SCAN single point with density of states (9 atoms, 6×6×6 k-mesh, 12×12×12 k-mesh for the density of states): 7 s on 16 vCPUs (Intel Xeon).", "r²SCAN+SOC single point with density of states (9 atoms, 6×6×6 k-mesh, 12×12×12 k-mesh for the density of states): 50 s on 16 vCPUs (Intel Xeon).", "r²SCAN+SOC single point with band energies (9 atoms, 6×6×6 k-mesh, bands at 11 k-points): 19 s on 16 vCPUs (Intel Xeon).", "Together these used 43 vCPU-minutes."]}}